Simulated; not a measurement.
{"formula": "Gd3BiRu4O14", "space_group": "R-3m", "property": "magnetic ground state among collinear orders", "method": {"name": "r²SCAN", "program": "dft", "known_error": "On compounds whose moments are Gd's in our tests, it told rightly whether a magnet has a net moment or is an antiferromagnet in 74 of 88, and gave a net moment to 14 of the 68 antiferromagnets. Its competing phases and elements may have used any of our builds. Put on one zero, their energies agreed within 0.13 meV per atom in nine of ten, but about one magnetic run in fifty ended in another state."}, "notes": ["The moments are spins alone, and a site's is that within a sphere whose radius is about 0.4 of its atom's shortest bond. That holds only a third to three quarters of a 4d or 5d ion's spin.", "A label such as Ru1 counts that element's sites, in the structure's order.", "The values with spin–orbit coupling rest on a further run, with no atom moved and the spins started along c. All the others leave it out.", "The magnetic orders were compared without spin–orbit coupling, which is strong on Ru, and can change which is lowest."], "caution": "Some of these results are doubtful; see the notes after them.", "values": {"magnetic_order": "antiferromagnetic", "kind_of_order_is_decided_in_this_method": true, "net_moment_μB_per_formula_unit": 0.0, "site_moments_μB": {"Gd": [6.83, -6.83], "Ru1": [1.18, -1.18], "Ru2": [1.11, -1.11], "O2": [0.06, -0.06, 0.0], "O3": [0.08, -0.08, 0.0]}, "with_spin_orbit": {"sizes_of_spin_moments_μB": {"Gd": 6.8, "Ru": 1.12}}, "without_it_on_the_same_k_points": {"sizes_of_spin_moments_μB": {"Gd": 6.83, "Ru": 1.13}}, "list_of_orders": [{"order": "the ground state's order (spins opposed in 2/3 of the Ru1–Ru2 pairs at 3.61 Å, 2/3 of the Ru2–Ru2 pairs at 3.65 Å, 1/3 at 6.24 Å, 1/3 of the Gd–Ru2 pairs at 3.61 Å and 1/3 of the Gd–Ru1 pairs at 3.65 Å)", "energy_meV_per_magnetic_atom": -37}, {"order": "spins opposed in 2/3 of the Ru1–Ru2 pairs at 3.61 Å, 2/3 of the Ru2–Ru2 pairs at 3.65 Å, 2/3 at 6.24 Å, 1/3 of the Gd–Ru2 pairs at 3.61 Å and 1/3 of the Gd–Ru1 pairs at 3.65 Å", "energy_meV_per_magnetic_atom": -36}, {"order": "spins opposed in 2/3 of the Ru1–Ru2 pairs at 3.61 Å, 2/3 of the Ru2–Ru2 pairs at 3.65 Å, 2/3 at 6.24 Å, 1/3 of the Gd–Ru2 pairs at 3.61 Å and 2/3 of the Gd–Ru1 pairs at 3.65 Å", "energy_meV_per_magnetic_atom": -35}, {"order": "spins opposed in all of the Ru1–Ru2 pairs at 3.61 Å, none of the Ru2–Ru2 pairs at 3.65 Å, none at 6.24 Å, none of the Gd–Ru2 pairs at 3.61 Å and all of the Gd–Ru1 pairs at 3.65 Å", "energy_meV_per_magnetic_atom": -25}, {"order": "parallel spins", "energy_meV_per_magnetic_atom": 0}, {"order": "Gd opposed to Ru (spins opposed in none of the Ru1–Ru2 pairs at 3.61 Å, none of the Ru2–Ru2 pairs at 3.65 Å, none at 6.24 Å, all of the Gd–Ru2 pairs at 3.61 Å and all of the Gd–Ru1 pairs at 3.65 Å)", "energy_meV_per_magnetic_atom": 12.3}]}, "structure": {"cell": {"a": 7.27, "c": 17.707}, "sites": [["Gd", "9d", 0.5, 0, 0.5], ["Bi", "3a", 0, 0, 0], ["Ru", "3b", 0, 0, 0.5], ["Ru", "9e", 0.5, 0, 0], ["O", "6c", 0, 0, 0.1275], ["O", "18h", 0.1371, 0.8629, 0.6944], ["O", "18h", 0.1391, 0.8609, 0.4447]], "relaxed_in": "r²SCAN", "starting_structure": "a calculated one from the Alexandria database"}, "ground_state": {"method": "r²SCAN", "program": "dft", "energy_above_hull_meV_per_atom": 3}, "notes_on_the_results": {"notes": ["By their coarse meshes of k-points, the list's energies can be several meV off.", "Ru spins are opposed in 2/3 of the Ru1–Ru2 pairs at 3.62 Å and in 2/3 of the Ru2–Ru2 pairs at 3.63 Å. Gd spins are opposed in 2/3 of the Gd–Gd pairs at 3.63 Å.", "This is the lowest state found from 24 collinear starts. The list's distances and energies, per Gd or Ru atom, are from rougher runs with fewer k-points, on the structure relaxed from parallel spins. With the two compared states relaxed and with the full k-points, this state lies 43 meV per Gd or Ru atom below parallel spins. The list leaves out further states, from −34 up.", "In its magnetic order, a distortion shifts atoms by up to 0.09 Å, which is averaged out in the structure that is given. Before that averaging, Gd has 8 O at 2.21 to 2.51 Å; Ru2 has 6 O at 1.98 to 2.02 Å.", "The ground state's band edges weren't searched for again with spin–orbit coupling, so its gap with that may be too wide.", "Without a U, the gap in r²SCAN of a compound with moments on an open d shell can be several times too narrow."]}}